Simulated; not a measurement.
{"formula": "Na6Mg(SO4)4", "space_group": "P2_1/c", "property": "effective masses", "method": {"name": "r²SCAN without spin–orbit coupling or phonons, as the bare bands' conductivity masses, averaged over each edge's carriers at 300 K", "program": "The DFT code and BoltzTraP2 26.3.1", "known_error": "We have no test on bands as narrow as its holes', whose masses depend strongly on the functional, and whose real carriers often hop as small polarons, while in our tests the electrons' masses of 12 semiconductors were 8% off HSE06's."}, "notes": ["A carrier's mass is the harmonic mean over directions.", "The distance to the next band is the least at one k-point, among the states within 0.1 eV of the edge.", "Coordinates of k are in the reciprocal axes of the conventional cell.", "The remaining notes are on the crystal's structure and ground state.", "The gap in r²SCAN is typically 20 to 30% too narrow, by our tests."], "structure": {"cell": {"a": 9.725, "b": 9.165, "c": 8.131, "beta": 113.27}, "sites": [["Na", "4e", 0.1128, 0.1354, 0.683], ["Na", "4e", 0.3129, 0.5149, 0.9652], ["Na", "4e", 0.4455, 0.6517, 0.5911], ["Mg", "2a", 0, 0, 0], ["S", "4e", 0.1411, 0.6945, 0.2225], ["S", "4e", 0.339, 0.1481, 0.1532], ["O", "4e", 0.0295, 0.685, 0.6554], ["O", "4e", 0.0988, 0.603, 0.3449], ["O", "4e", 0.135, 0.6035, 0.0697], ["O", "4e", 0.1985, 0.0953, 0.1682], ["O", "4e", 0.2918, 0.7429, 0.8159], ["O", "4e", 0.3328, 0.1911, 0.6396], ["O", "4e", 0.355, 0.0839, 0.9964], ["O", "4e", 0.4648, 0.1033, 0.3202]], "relaxed_in": "r²SCAN", "starting_structure": "a measured one from the Crystallography Open Database"}, "values": {"electron_mass_mₑ": 0.54, "electron_masses_by_direction_mₑ": {"at 11° from a": 0.53, "across that direction": 0.54}, "electron_density_of_states_mass_mₑ": 0.53, "effective_density_of_conduction_states_at_300_K_per_cm3": 9.7e+18, "conduction_bottom_at": "Γ", "distance_to_the_next_conduction_band_eV": 1.63, "hole_mass_mₑ": 16, "hole_masses_by_direction_mₑ": {"at 5° from c": 7.5, "along b": 27, "at 5° from the normal to the bc plane": 48}, "hole_density_of_states_mass_mₑ": 14, "effective_density_of_valence_states_at_300_K_per_cm3": 1.3e+21, "valence_top_at": "zone-boundary point k = (0.5, 0, 0)", "distance_to_the_next_valence_band_eV": 0.0}, "ground_state": {"method": "r²SCAN", "program": "dft", "energy_above_hull_meV_per_atom": 0, "magnetic_order": "none"}, "run_times": {"this_property": ["r²SCAN single point with band energies, 5 runs (54 atoms, 16 k-points): from 21 s (bands at 32 k-points) to 2.4 min (bands at 320 k-points) on 16 vCPUs (AMD EPYC), summing to 7.0 min.", "BoltzTraP2, band interpolation and Boltzmann transport (54 atoms, 23 bands, 330 irreducible k-points): 8 s on 4 vCPUs (AMD EPYC).", "Together these used 1.9 vCPU-hours."]}}